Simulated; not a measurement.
{"formula": "Y6Bi3SbTe2", "space_group": "C2/m", "property": "Mössbauer parameters", "of": {"nucleus": "121Sb"}, "method": {"name": "r²SCAN+rVV10", "program": "dft", "known_error": "In our tests its isomer shifts missed 16 measured ones by 0.5 mm/s on average, and its quadrupole couplings missed 83 measured ones of various elements, three of them Sb's, by 10% in the median."}, "notes": ["The parameters are for atoms at rest. Velocities are for the γ ray of 37.13 keV. The coupling is eQVzz, for the ground level's tabulated quadrupole moment Q of −543 mb (Stone, IAEA, INDC(NDS)-0833, 2021).", "The isomer shift is against InSb, from the density at the nucleus by a straight line that is fitted to the measured shifts of 16 sites. In our tests that line put InSb itself at +0.47 mm/s, and not at zero. How well it ranks similar crystals hasn't been tested.", "Spin–orbit coupling is left out, which can move the gradients at and beside Bi, Sb and Te. In our tests it moved some heavy elements' by next to nothing, and Bi's in Bi₂Se₃ by over half.", "Where the asymmetry is near 1, the signs and Vzz's axis say little."], "caution": "Some of these results are doubtful; see the notes after them.", "structure": {"cell": {"a": 19.189, "b": 4.405, "c": 8.796, "beta": 103.2}, "sites": [["Y", "4i", 0.164, 0, 0.5788], ["Y", "4i", 0.1649, 0, 0.0857], ["Y", "4i", 0.4986, 0, 0.7445], ["Bi", "2a", 0, 0, 0], ["Bi", "4i", 0.3315, 0, 0.6667], ["Sb", "2c", 0, 0, 0.5], ["Te", "4i", 0.3328, 0, 0.1655]], "relaxed_in": "r²SCAN+rVV10", "starting_structure": "a calculated one from the Alexandria database"}, "values": {"sites": {"Sb": {"isomer_shift_mm_per_s": 1.65, "quadrupole_coupling_mm_per_s": 0.65, "Vzz_1e21_V_per_m2": -1.48, "asymmetry": 0.82, "Vzz_axis": "at 52° to its shortest bond (to Y)"}}}, "ground_state": {"method": "r²SCAN+rVV10", "program": "dft", "energy_above_hull_meV_per_atom": 6, "magnetic_order": "none"}, "notes_on_the_results": {"notes": ["At Sb, a coarser mesh of k-points changes the quadrupole coupling by 0.04 mm/s.", "By Löwdin's projections, Sb's valence shell holds 1.52 s and 4.04 p electrons, of which the p orbital along the axis of Vzz holds 1.35 electrons, and the two across it 1.35 each on average. These counts move charge from anions to cations, so they compare only between sites with like neighbours, and to about 0.03 electron. In our tests an imbalance of under 0.2 electron followed the gradient poorly. In a few test crystals an s electron was worth about −19 mm/s of shift, and a p electron +1."]}, "run_times": {"this_property": ["r²SCAN+rVV10 single point with electric field gradients, 2 runs (12 atoms): 34 s (288 k-points) and 49 s (600 k-points) on 16 vCPUs (Intel Xeon).", "r²SCAN+rVV10 single point (12 atoms, 288 k-points): 39 s on 16 vCPUs (Intel Xeon).", "Together these used 33 vCPU-minutes."]}}